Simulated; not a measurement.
{"material": "amorphous Ca₈₀Al₂₀", "nominal_atomic_percent": {"Al": 20.0, "Ca": 80.0}, "how_its_cells_were_made": "The learned potential PET-MAD-S 1.6 cooled 6 melts of about 100 atoms (starting temperature 1400 to 1600 K) at 15 to 18 K/ps, with its pressure corrected to DFT's, to 45% of their starting temperature, and then to 300 K in a few ps. VASP, in r²SCAN at one k-point, without spin, then relaxed each glass's atoms and volume at 0 K. So fast a quench leaves more disorder than a real glass has, and the composition may really crystallise or unmix.", "cell": "Number 6 of 6. One cell's values scatter about the glass's.", "atoms_in_the_cell": {"Al": 20, "Ca": 80}, "structure": {"method": "A learned potential's quench, relaxed in r²SCAN by VASP.", "cubic_cell_side_angstrom": 15.472, "positions_angstrom": {"Al": [[3.4, 10.02, 9.47], [7.51, 10.12, 15.4], [1.43, 1.67, 15.06], [6.95, 8.56, 13.24], [6.83, 9.81, 2.62], [4.4, 2.67, 3.67], [8.69, 10.06, 4.55], [5.86, 2.09, 8.23], [8.98, 12.41, 14.7], [3.07, 1.23, 1.73], [1.59, 5.83, 11.22], [13.69, 0.13, 9.48], [4.05, 14.29, 2.86], [13.28, 4.28, 7.92], [13.6, 0.64, 12.08], [8.52, 2.5, 7.59], [13.02, 2.63, 10.22], [0.19, 1.68, 2.01], [13.48, 12.83, 4.72], [1.79, 12.05, 8.5]], "Ca": [[0.87, 14.11, 2.27], [3.64, 3.38, 10.35], [2.01, 4.15, 2.59], [13.37, 1.24, 15.36], [6.92, 3.76, 5.02], [14.36, 4.65, 1.04], [11.84, 6.31, 14.4], [7.85, 15.15, 13.61], [15.26, 14.11, 14.13], [5.39, 0.38, 5.53], [13.6, 8.86, 1.05], [3.81, 10.9, 2.62], [9.97, 9.76, 13.44], [1.42, 0.54, 11.76], [1.4, 10.89, 15.06], [11.9, 9.99, 4.89], [14.55, 12.9, 10.53], [10.45, 3.45, 1.94], [6.4, 0.97, 1.91], [10.5, 4.32, 9.31], [10.63, 0.46, 10.44], [13.43, 5.98, 10.69], [13.62, 10.49, 13.21], [5.77, 5.68, 12.63], [8.48, 7.0, 0.14], [12.01, 1.45, 7.23], [5.85, 11.58, 13.21], [15.34, 7.14, 4.42], [9.22, 0.93, 4.75], [8.79, 12.45, 11.05], [13.11, 0.33, 3.57], [14.26, 3.63, 4.87], [4.12, 6.78, 4.15], [3.06, 15.45, 8.35], [8.01, 7.07, 3.74], [3.79, 6.97, 9.08], [3.43, 8.55, 12.44], [10.25, 13.03, 4.28], [3.51, 3.77, 6.55], [6.57, 12.56, 4.71], [6.9, 5.23, 8.36], [6.68, 9.19, 10.12], [9.98, 15.1, 1.02], [11.36, 2.96, 12.88], [5.09, 8.24, 0.36], [0.23, 2.39, 8.5], [7.55, 2.63, 10.85], [4.56, 1.98, 14.04], [8.17, 3.33, 14.49], [1.65, 7.68, 1.34], [11.58, 13.72, 13.27], [11.68, 6.74, 3.16], [5.36, 15.16, 11.02], [6.72, 12.85, 1.28], [14.53, 10.74, 7.19], [7.95, 14.94, 8.05], [15.12, 3.47, 12.72], [2.81, 12.86, 5.53], [0.47, 9.11, 10.19], [9.13, 6.68, 11.63], [0.08, 10.75, 3.55], [11.67, 9.73, 9.88], [5.58, 4.57, 1.41], [9.31, 7.81, 7.15], [2.55, 12.32, 11.56], [9.99, 10.22, 1.67], [15.24, 14.3, 7.0], [1.82, 1.07, 4.7], [8.84, 11.29, 7.43], [11.83, 13.29, 7.85], [3.5, 14.24, 15.09], [0.61, 5.92, 8.01], [5.96, 9.24, 6.19], [2.3, 9.34, 6.55], [5.18, 12.31, 8.48], [15.45, 7.29, 13.54], [12.94, 12.63, 1.36], [12.85, 7.21, 7.17], [2.54, 4.89, 14.28], [10.55, 4.4, 5.78]]}}, "density": {"method": "The volume that VASP's r²SCAN gave after the learned potential's quench.", "known_error": "Against 31 measured amorphous metals it was 3% high on average, and its root-mean-square error in a change was 9%.", "g_per_cm3": 1.68}, "resistivity": {"method": "Calculated by the Kubo–Greenwood formula, in r²SCAN without spin, by our plane-wave PAW DFT code, at 500 eV on a shifted 3×3×3 mesh. The formula's delta function is broadened to a half-width of 0.1 eV at 1/e of its height. The conductivity is averaged over the axes. The structure is VASP's relaxed one, with no thermal motion, so the temperature enters only by the Fermi function. Spin–orbit coupling, localisation beyond the cell, and a real sample's impurities, voids and surfaces are left out.", "known_error": "It narrowly missed our bar on 93 measured amorphous metals with under 40% of Mn, Fe and Co. It was about 10% low on average, and the root-mean-square error of the logarithm was 26% (32% among films), against 53% for one constant. By a split made afterwards, the 71 that are based on transition metals give 21% against 28%, with 83% of clearly different pairs in the right order, where our bar is 85%. All ten that measure over 300 µΩ cm came out at 0.4 to 0.7 of that. Only one of the 93 held nitrogen, and none was a boride or phosphide of an early transition metal.", "cautions": ["Some of these results are doubtful; see the notes after them."], "at_300_k_microohm_cm": 125.0, "at_other_broadenings_microohm_cm": {"0.05 eV": 122.0, "0.2 eV": 132.0, "0.4 eV": 157.0}, "notes_on_the_results": {"cautions": ["In this cell, the program found no broadening at which the conductivity is level at 300 K.", "Among the checked alloys that were calculated at 100 to 200 µΩ cm, one constant did as well as this method (22%), so a small difference from another such alloy may not be real."]}}, "density_of_states": {"method": "Our sums over the same levels, in r²SCAN without spin, by our plane-wave PAW DFT code, each broadened by exp(−x²/s²) with s = 0.15 eV, and counting both spins.", "known_error": "It wasn't checked against measurements. A measured Sommerfeld coefficient is larger than the bare one, by the electrons' coupling to vibrations and spins.", "at_the_fermi_level_per_ev_and_atom": 0.91}, "run_times": ["r²SCAN ground state and Kubo–Greenwood sums in our DFT code (100 atoms): 516 s on 16 vCPUs (AMD EPYC)."]}